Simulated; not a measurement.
{"formula": "BaAl4Sb2O12", "space_group": "I4/m", "property": "orbital make-up of the electronic states", "method": {"name": "r²SCAN, with Löwdin's projections of the states", "program": "our DFT code", "known_error": "In our tests on 61 crystals, our DFT code and VASP agreed within 0.05 eV on a centre and 1 point on a share nine times in ten, but another choice of orbitals often changes a share by 10 to 60% of itself, and typically moves a centre by 0.1 eV, or by 0.3 for an early metal's d and 0.7 for a metal's p."}, "notes": ["Our DFT code projects the states on free atoms' orbitals, made orthogonal by Löwdin's method, and our own script averages over energy, so counts and shares are approximate.", "A shell's centre is the mean energy of the middle 80% of its filled states, over all its element's atoms, and its marks are the means around their 10% and 90% points. Its count includes its share of the bonds, so a formally empty shell has one too.", "What a shell has below the lowest energy that is counted, as in the 2s bands of N, O and F, is left out, so its count can be short.", "Energies are from the valence-band top, and states are counted down to −12 eV, or −17 for Ba 5p and Sb 5s. A shell may have gaps between its marks, so its centre is a mean and needn't be a level. Weight in a distant band can pull a mark far out, and the centre too.", "The shares of the highest filled and the lowest empty state are means over any states that are degenerate with them. Those within 0.3 eV can differ, since a flatter band nearby can outweigh that state.", "The empty d shell of Ba is projected on for the shares, and not for the counts.", "The d shell of Ba is wide enough to take in part of the neighbours' states, so its weight in the filled states can be too high.", "These states are calculated without spin–orbit coupling, which would split Ba 5p and Sb 5p.", "The remaining notes are on the crystal's structure and ground state.", "The gap in r²SCAN is typically 20 to 30% too narrow, by our tests."], "caution": "Some of these results are doubtful; see the notes after them.", "values": {"filled_shells": {"Ba 5p": {"electrons_per_atom": 5.9, "centre_eV": -10.5, "lower_mark_eV": -10.8, "upper_mark_eV": -9.7}, "Al 3p": {"electrons_per_atom": 0.7, "centre_eV": -3.69, "lower_mark_eV": -5.7, "upper_mark_eV": -1.9}, "Sb 5s": {"electrons_per_atom": 0.7, "centre_eV": -7.94, "lower_mark_eV": -8.2, "upper_mark_eV": -5.8}, "Sb 5p": {"electrons_per_atom": 1.1, "centre_eV": -4.58, "lower_mark_eV": -5.8, "upper_mark_eV": -2.5}, "O 2p": {"electrons_per_atom": 5.1, "centre_eV": -2.49, "lower_mark_eV": -5.7, "upper_mark_eV": -0.7}}, "shares_within_0.3_eV_of_the_valence_band_top_percent": {"O 2p": 97, "the rest": 2}, "shares_within_0.3_eV_of_the_conduction_band_bottom_percent": {"Sb 5s": 27, "O 2p": 24, "Al 3p": 1, "Sb 5p": 1, "the rest": 48}, "shares_of_the_highest_filled_state_percent": {"O 2p": 98, "the rest": 1}, "shares_of_the_lowest_empty_state_percent": {"Sb 5s": 25, "O 2p": 20, "Sb 5p": 1, "the rest": 54}}, "structure": {"cell": {"a": 9.88, "c": 8.784}, "sites": [["Ba", "4e", 0, 0, 0.2153], ["Al", "16i", 0.1499, 0.3341, 0.1654], ["Sb", "8h", 0.1628, 0.6495, 0], ["O", "8h", 0.1495, 0.1997, 0], ["O", "8h", 0.1582, 0.4525, 0], ["O", "16i", 0.0382, 0.6688, 0.1743], ["O", "16i", 0.1564, 0.2024, 0.3315]], "relaxed_in": "r²SCAN", "starting_structure": "a calculated one from the Materials Project"}, "ground_state": {"method": "r²SCAN", "program": "our DFT code", "energy_above_hull_meV_per_atom": 0, "magnetic_order": "none"}, "notes_on_the_results": {"notes": ["The highest energy at which Ba 5p holds most of the states is −10.33 eV, and the next band begins 2.05 eV above that.", "The rest of the states lies in shells that aren't named, such as most elements' outer s, or in no orbital, as between the atoms. At the conduction-band bottom it is so large that the named shells are a poor description. Most metals' empty p shells aren't projected on, so their neighbours' counts and shares take in part of that weight."]}, "run_times": {"this_property": ["Our DFT code, r²SCAN single point with density of states, 2 runs (38 atoms, 4×4×4 k-mesh, 9×9×9 k-mesh for the density of states): 61 to 62 s each on 16 vCPUs (AMD EPYC).", "Of these, the runs added for the analysis of the shells (methods run: r²SCAN) used 16 vCPU-minutes.", "Of these, the runs added for the analysis of the band edges (methods run: r²SCAN) used 17 vCPU-minutes.", "A calculation may also rest on runs that weren't added for it."]}}